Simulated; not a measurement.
{"formula": "AgGa2AsSe2", "space_group": "I-4m2", "property": "quasiparticle band gap", "method": {"name": "G₀W₀ from r²SCAN with the DFT code's correction for the incomplete basis, without phonons or spin–orbit coupling, but for the values that name the coupling", "program": "The DFT code, with the basis correction from", "known_error": "In our tests on 29 compounds of Ag, G₀W₀ from r²SCAN with the basis correction and the self-energy's diagonal alone missed 16 measured band gaps by 0.2 eV on average (by 7% in the median) and by 0.4 at worst, and was too wide in 4 and too narrow in 12. It lay from 0.27 eV below to 0.70 eV above the 13 measured optical gaps, which excitons can lower, and differed from them by 9% in the median. Spin–orbit coupling was included in those tests."}, "notes": ["For the gap with spin–orbit coupling, each band edge is moved as the coupling moves it in r²SCAN."], "structure": {"cell": {"a": 3.963, "c": 18.236}, "sites": [["Ag", "2a", 0, 0, 0], ["Ga", "4e", 0, 0, 0.3273], ["As", "2c", 0, 0.5, 0.25], ["Se", "4f", 0, 0.5, 0.5946]], "relaxed_in": "r²SCAN+rVV10", "starting_structure": "a calculated one, made by putting other elements into a structure from the Materials Project or the Crystallography Open Database and relaxing it with the learned potential PET-OMat"}, "values": {"band_gap_eV": 0.99, "gap_type": "direct", "valence_top_at": "Γ", "conduction_bottom_at": "Γ", "least_direct_gap_eV": 0.99, "numerical_error_eV": 0.25, "quasiparticle_weight_at_valence_top": 0.71, "quasiparticle_weight_at_conduction_bottom": 0.73, "gap_between_the_same_states_in_r²SCAN_eV": 0.4, "gap_between_the_same_states_with_bare_exchange_eV": 6.4, "band_gap_with_spin_orbit_eV": 0.92, "least_direct_gap_with_spin_orbit_eV": 0.92}, "ground_state": {"method": "r²SCAN+rVV10", "program": "dft", "energy_above_hull_meV_per_atom": 24, "band_gap_eV": 0.37, "magnetic_order": "none"}, "notes_on_the_results": {"notes": ["G₀W₀ starts from r²SCAN without rVV10, whose gap on this structure is 0.40 eV.", "On 75 k-points, with the screening and the empty bands cut off at 100 eV, G₀W₀'s gap is an unconverged 0.80 eV between the final edge states. Extrapolating the mesh, from 49 and 75 points, changes that by +0.04 eV. The DFT code's own correction for the incomplete basis, taken from two further runs on that finer mesh, one without it and one with it and with the program's own choice of bands and screening cutoff, changes it by +0.14 eV. The numerical error is about ±0.25 eV, mostly from the basis. The basis's share of that error isn't measured for this crystal, but is taken as 40% of the correction, and at least 0.25 eV.", "The compact d levels of Ag converge very slowly with the basis in GW, so where they form a band edge, the gap rests on the DFT code's correction for that basis, and may be off by a few tenths of an eV.", "As is usual, this G₀W₀ takes only the self-energy's diagonal, and linearises the quasiparticle equation. The weights Z are from the runs without the basis correction.", "The DFT code gives the quasiparticle levels and their correction for the basis, and our own scripts extrapolate them in k-points and interpolate them onto a denser mesh of k-points."]}, "run_times": {"this_property": ["G₀W₀@r²SCAN quasiparticle energies with their ground state, 2 runs (6 atoms, 371 bands, 100 eV screening cutoff): 38 s (49 k-points) and 40 s (75 k-points) on 4 vCPUs (AMD EPYC).", "r²SCAN+rVV10 single point with band energies (6 atoms, 243 k-points, bands at 15 k-points): 9 s on 4 vCPUs (AMD EPYC 9R45).", "G₀W₀@r²SCAN quasiparticle energies without the basis correction, with their ground state (6 atoms, 75 k-points, 371 bands, 100 eV screening cutoff): 2.5 min on 4 vCPUs (Intel Xeon).", "G₀W₀@r²SCAN quasiparticle energies with the basis correction, with their ground state (6 atoms, 75 k-points, 243 bands, 100 eV screening cutoff): 2.3 min on 4 vCPUs (Intel Xeon).", "r²SCAN single point, 2 runs (6 atoms): 11 s (256 k-points) and 16 s (64 k-points) on 4 vCPUs.", "r²SCAN single point with band energies, 3 runs (6 atoms, 243 k-points): from 9 s (bands at 3 k-points) to 15 s (bands at 87 k-points) on 4 vCPUs (Intel Xeon 6975P-C), summing to 33 s.", "r²SCAN+SOC single point with band energies (6 atoms, 100 k-points, with a search for the band edges over many further k-points): 6 s on 16 vCPUs (AMD EPYC).", "Together these used 30 vCPU-minutes."]}}